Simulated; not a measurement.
{"subject": "Diffusion of one Mo adatom on Ru(0001) with a quarter monolayer of Cl", "series": ["Adatoms on Ru(0001) with a quarter monolayer of Cl, in which the adatom changes", "Mo adatoms on Ru(0001), with a quarter monolayer of an adsorbate, in which the adsorbate changes"], "substrate": "The cell has Ru₆₄Cl₄ and one adatom, in 10.79 × 10.79 Å at 60°, and is 23.5 Å high. It was cut from the hcp crystal (a = 2.697 Å in r²SCAN+rVV10, and r²SCAN+rVV10's c/a of 1.577), with close-packed rows along x, and its lowest 32 atoms are held. The added element's arrangement is a chosen model, p(2×2) and begun in the hcp hollows, and wasn't compared with others, such as mixed, clustered or misfitted ones. The clean slab was relaxed in each semilocal method, also from one random shake, which found nothing lower by over 0.02 eV. The lowest site's slab was also relaxed without its adatom. It ended under that clean slab, by 0.33 eV in r²SCAN+rVV10 (with atoms moved by up to 1.6 Å), 0.39 eV in PBEsol (with atoms moved by up to 1.6 Å) and 0.29 eV in RPBE (with atoms moved by up to 1.6 Å). So there adsorption energies count from that reconstructed layer, which this cell's size may select, and whose arrangement the site may or may not share. The clean surface's other values, the changes from it and the names of places are of the first structure. No other reconstruction was tried, whatever the real face does.", "method": {"r²SCAN+rVV10": "Plane-wave PAW in the DFT code, with a cutoff of 450 eV (the middle of a smooth one), 3 × 3 k-points centred on Γ, Gaussian smearing of 0.15 eV extrapolated to zero, and a dipole correction. Spin is collinear, with a free moment. Each site and saddle is converged to 0.03 eV/Å on DFT's own forces, and each saddle's DFT curvature along its path is negative or nearly zero, unless a doubt says otherwise. Forces had an SCF tolerance of 1e-6 eV an atom, which is looser than the default. Each energy had the default, and the program's search for lower electronic states. In a magnetic slab that search keeps the order of the slab's moments.", "PBEsol": "Converged in the same way at its own lattice constant (-0.2%), with a cutoff of 420 eV. Its points began at r²SCAN+rVV10's, and it had no search of its own for other sites or paths.", "RPBE": "Converged in the same way at its own lattice constant (+1.4%), with a cutoff of 420 eV. Its points began at r²SCAN+rVV10's, and it had no search of its own for other sites or paths.", "search": "The learned potential PET-MAD-S v1.6.0 and then PET-OMAD-S v1.0.0, corrected to this case's 141 r²SCAN+rVV10 points, proposed the structures. From 10 unlike places it found 16 sites and traced 204 paths between sites. Exchange with the surface's atoms isn't covered. Every energy here is DFT's, but which sites a saddle joins, and the stability of each point in other directions, rest on that corrected potential.", "left_out": "The energies have no zero-point or thermal part, and no spin–orbit coupling. The cell is neutral, and the surface has no defects but those named."}, "known_errors": ["No measurement on a strained, capped, alloyed or partly covered metal was compared. Against 87 measured barriers on flat faces, mostly of metals, r²SCAN+rVV10's median error is 26% (0.08 eV), more often too high than too low, which misses our mark of 20%. Between cases that share an adatom or a substrate and differ by over 0.1 eV, it has the right order in 169 of 186 pairs, with a mean error of 47% of the mean difference. The measurements have errors too, and those of different laboratories sometimes differ severalfold. On the 67 that all three have, the median errors are 25% in r²SCAN+rVV10, 26% in PBEsol and 19% in RPBE.", "Against 26 measured adsorption energies of metal atoms, nearly all on metals, r²SCAN+rVV10's median error is 26% (0.53 eV; always guessing the measured median gives 15%), and it binds too strongly in 21. That misses our mark of 10%.", "A harder search from other starts, begun on another potential, was made for 24 random cases of this sort. It changed none of 31 barriers by over 0.03 eV, and 2 more had a value in only one of the searches. Rearranged structures are only met by chance, and it met one over 0.1 eV below the usual search's lowest in 1 of those cases. In one its lowest site was 1.6 eV (20%) higher.", "In 15 random cases on flat metals, two more layers with a finer k-mesh and more vacuum changed barriers by a mean of 0.01 eV (2% of their mean size) and at most 0.03 eV, and adsorption energies by a mean of 0.04 eV (1% or less of their mean size) and at most 0.14 eV. In 1 case the larger cell gave no barrier. In one more the two cells' lowest sites were unlike structures, 2.8 eV apart.", "In 11 random cases on flat metals, a wider cell changed barriers by a mean of 0.01 eV (3% of their mean size) and at most 0.07 eV, and adsorption energies by a mean of 0.04 eV (1% of their mean size) and at most 0.11 eV. In one more the two cells' lowest sites were unlike structures, 1.1 eV apart."], "meanings": "An adsorption energy is from the clean slab and the free atom, and is negative where the atom binds. A barrier for hopping is the highest saddle on the lowest route that was found from the adatom's lowest site to a copy of it, less that site's energy. A structure counts as rearranged, and not as a site, if an atom of the slab has left its place, or if the adatom lies over 2 Å below where it would touch the slab from above (by covalent radii). The capping Cl isn't counted in that height, so a site may lie between the caps or under them. At a site the Cl may have moved to the next hollow, but not off the slab.", "doubts": ["Some of these results are doubtful; see the notes after them."], "energies_eV": {"barrier for hopping, in the easiest direction": {"r²SCAN+rVV10": 1.154, "PBEsol": 1.049, "RPBE": 0.923}, "adsorption energy": {"r²SCAN+rVV10": -5.189, "PBEsol": -6.092, "RPBE": -5.084}}, "agreement_between_methods": ["The barrier for hopping spans 0.231 eV among these 3 methods, or 22% of their mean size.", "The adsorption energy spans 1.008 eV among these 3 methods, or 18% of their mean size.", "They agree on the sign of each energy that more than one of them gives."], "rates_per_second": {"about": "At 25, 100, 250 and 400 °C, for crossing one copy of that saddle from the site that its barrier counts from, by transition-state theory with no tunnelling or recrossing. Every method takes r²SCAN+rVV10's prefactors, which treat the adatom alone, on a held slab, as a quantum harmonic oscillator. The prefactors haven't been checked against measurements, and an error of 0.1 eV in a barrier changes a rate 49-fold at 25 °C and 5.6-fold at 400 °C.", "hopping, in the easiest direction": {"prefactor": "5.1e12, 5.1e12, 5.0e12, 5.0e12 (from vibrations of 4.5, 6.7 and 7.3 THz at the site, and 4.8 and 9.0 THz across the saddle)", "r²SCAN+rVV10": "1.6e-7, 1.3e-3, 3.9e1, 1.2e4", "PBEsol": "9.4e-6, 3.4e-2, 4.0e2, 7.0e4", "RPBE": "1.3e-3, 1.7e0, 6.5e3, 6.2e5", "fastest_over_slowest": "8.0e3, 1.3e3, 1.7e2, 54"}}, "routes_in_r²SCAN+rVV10": {"barrier for hopping, in the easiest direction": "Routes of this height span the whole plane. On the corrected potential one of them has 8 moves, of 2.7, 0.0, 1.2, 0.1, 1.4, 0.1, 1.2 and 0.1 Å, and advances by (2.7, -4.7) Å. A move of under 0.3 Å is the surface's own rearrangement, such as a dimer's flip."}, "sites_and_saddles_in_r²SCAN+rVV10": {"lowest site": {"nearest_neighbours_A": "1 Ru at 2.28, 1 Ru at 2.29", "height_over_the_clean_slab's_outermost_atom_A": -0.11, "most_displaced_atom_of_the_slab": "Cl, by 1.73 Å, with its neighbours 1 Mo at 2.36, 1 Ru at 2.50 Å", "adatom's_Bader_charge_e": 1.04, "adatom's_Hirshfeld_moment_muB": 0.0, "atoms_around_the_adatom_A": "Mo 0.00 0.00 0.00; Ru 0.79 -1.23 -1.76; Ru -0.65 1.32 -1.76; Cl -1.97 -1.08 0.72; Cl 1.97 1.09 0.74; Ru -2.02 -1.18 -1.78; Ru 2.09 1.23 -1.79; Ru -0.62 -0.37 -3.91; Ru -0.62 -3.49 -1.86; Ru -3.34 1.22 -1.85; Ru 3.43 -1.17 -1.85; Ru 0.72 3.55 -1.85"}, "saddle of the hop": {"energy_over_the_lowest_site_eV": 1.154, "nearest_neighbours_A": "1 Ru at 2.23, 1 Cl at 2.29, 1 Ru at 2.40, 1 Ru at 2.53", "height_over_the_clean_slab's_outermost_atom_A": -0.12, "most_displaced_atom_of_the_slab": "Cl, by 3.18 Å, with its neighbours 1 Mo at 2.29 Å", "adatom's_Bader_charge_e": 1.0, "adatom's_Hirshfeld_moment_muB": 0.0, "adatom's_rough_share_of_the_motion_along_the_path": 0.8, "atoms_around_the_adatom_A": "Mo 0.00 0.00 0.00; Ru 1.28 0.47 -1.77; Cl 0.39 0.17 2.25; Ru -1.64 0.47 -1.69; Ru -0.19 -1.91 -1.65; Ru -0.19 2.80 -1.81; Cl -3.09 1.31 0.14; Cl -0.22 -3.58 0.13; Ru 2.52 -1.88 -1.83; Ru -2.94 -1.90 -1.84; Ru -0.20 1.23 -3.89; Ru 2.51 2.78 -1.85"}}, "clean_surface": {"work_function_eV": {"r²SCAN+rVV10": 4.89, "PBEsol": 4.73, "RPBE": 4.76}, "largest_Hirshfeld_moment_of_an_atom_muB": {"r²SCAN+rVV10": 0.2, "PBEsol": 0.0, "RPBE": 0.0}}, "free_atom": {"moment_muB": {"r²SCAN+rVV10": 6.0, "PBEsol": 6.0, "RPBE": 6.0}}, "notes_on_the_results": {"doubts": ["The search in r²SCAN+rVV10 stopped at its limit of paths or time, with rival routes untraced, so a barrier may be too high, and the direction that is called the easiest is only the easiest that was found.", "At the saddle of the hop one Ru–Cl bond has gone from 2.48 to 4.12 Å, with that Cl 2.29 Å from the adatom. So that barrier is of a move that breaks or stretches such a bond, and only the corrected potential says that it's remade afterwards.", "At the saddle of the hop an atom far from the adatom has moved by 1.5 Å, so its energy probably depends on the cell's size.", "The clean slab is magnetic in r²SCAN+rVV10 (up to 0.20 μB on an atom), but not in PBEsol and RPBE. That magnetism may be an error of the functional, which its values then carry."]}, "run_times": ["r²SCAN+rVV10 relaxation of a bulk metal in the DFT code (2 atoms): 12 s on 8 vCPUs (AMD EPYC).", "r²SCAN+rVV10 relaxation of a clean slab (68 atoms): 902 s on 16 vCPUs (AMD EPYC).", "search for sites and paths on the learned potential PET-MAD-S v1.6.0 (69 atoms): 335 s on 8 vCPUs (Intel Xeon).", "r²SCAN+rVV10 single points that steer the search in the DFT code, 43 runs (69 atoms): 164 to 1,007 s each on 16 vCPUs (AMD EPYC, AMD EPYC 9755, AMD EPYC 9R45, Intel Xeon, Intel Xeon 6975P-C).", "search for sites and paths on the learned potential PET-OMAD-S v1.0.0, corrected to the DFT points so far (69 atoms): 3,108 s on 8 vCPUs (AMD EPYC).", "search for sites and paths on the learned potential PET-OMAD-S v1.0.0, corrected to the DFT points so far, 8 runs (69 atoms): 1,115 to 7,250 s each on 16 vCPUs (AMD EPYC, Intel Xeon).", "r²SCAN+rVV10 points that settle a minimum, and its search for lower states, in the DFT code, 3 runs (69 atoms): 982 to 1,361 s each on 16 vCPUs (AMD EPYC).", "r²SCAN+rVV10 points that settle a saddle, and its search for lower states, in the DFT code, 11 runs (69 atoms): 452 to 4,052 s each on 16 vCPUs (AMD EPYC, Intel Xeon, Intel Xeon 6975P-C, Intel Xeon Platinum 8488C).", "r²SCAN+rVV10 single point of a clean slab, with the search for lower states, in the DFT code (68 atoms): 966 s on 16 vCPUs (AMD EPYC).", "r²SCAN+rVV10 states of a free atom in the DFT code (1 atoms): 25 s on 8 vCPUs (AMD EPYC).", "r²SCAN+rVV10 single points for the adatom's vibrations in the DFT code, 2 runs (69 atoms): 196 to 464 s each on 16 vCPUs (AMD EPYC).", "PBEsol relaxation of a bulk metal in the DFT code (2 atoms): 8 s on 8 vCPUs (AMD EPYC).", "PBEsol relaxation of a clean slab, 2 runs (68 atoms): 28 to 313 s each on 16 vCPUs (Intel Xeon).", "PBEsol single point of a clean slab, with the search for lower states, in the DFT code (68 atoms): 631 s on 16 vCPUs (Intel Xeon).", "PBEsol states of a free atom in the DFT code (1 atoms): 10 s on 8 vCPUs (AMD EPYC).", "PBEsol points that settle a minimum, and its search for lower states, in the DFT code (69 atoms): 414 s on 16 vCPUs (AMD EPYC).", "PBEsol points that settle a saddle, and its search for lower states, in the DFT code (69 atoms): 364 s on 16 vCPUs (AMD EPYC).", "RPBE relaxation of a bulk metal in the DFT code (2 atoms): 8 s on 8 vCPUs (AMD EPYC).", "RPBE relaxation of a clean slab, 2 runs (68 atoms): 29 to 333 s each on 16 vCPUs (Intel Xeon).", "RPBE single point of a clean slab, with the search for lower states, in the DFT code (68 atoms): 329 s on 16 vCPUs (Intel Xeon 6975P-C).", "RPBE states of a free atom in the DFT code (1 atoms): 9 s on 8 vCPUs (AMD EPYC).", "RPBE points that settle a minimum, and its search for lower states, in the DFT code (69 atoms): 1,118 s on 16 vCPUs (Intel Xeon).", "RPBE points that settle a saddle, and its search for lower states, in the DFT code (69 atoms): 703 s on 16 vCPUs (Intel Xeon).", "r²SCAN+rVV10 relaxation of a clean slab (68 atoms): 16 s on one H100.", "r²SCAN+rVV10 single point of a clean slab, with the search for lower states, in the DFT code (68 atoms): 43 s on one H100.", "PBEsol relaxation of a clean slab (68 atoms): 22 s on one H100.", "PBEsol single point of a clean slab, with the search for lower states, in the DFT code (68 atoms): 18 s on one H100.", "RPBE relaxation of a clean slab (68 atoms): 13 s on one H100.", "RPBE single point of a clean slab, with the search for lower states, in the DFT code (68 atoms): 20 s on one H100."]}